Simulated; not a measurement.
{"formula": "Pb2Cu(PO4)2", "space_group": "C2/m", "property": "Bader charges", "method": {"name": "r²SCAN+U (U = 3 eV on Cu), with Bader's analysis of the density", "program": "our DFT code", "known_error": "In our tests on over 100 crystals, our DFT code's and VASP's mean charges of an element differed by 0.01 e in the median, and by about 0.3 e at most, in perchlorates, where our DFT code's match a calculation with all the electrons."}, "notes": ["A Bader charge is not an oxidation state: in a salt it's usually smaller, and in an alloy it also counts how the atoms share the space.", "Our own script averages the atoms' charges, and gives any maximum of the density on a bond between two like atoms of a non-metal or metalloid to those atoms.", "The values leave out spin–orbit coupling.", "The remaining notes are on the crystal's structure and ground state.", "In our tests on ten oxides and oxychlorides of divalent Cu, the gap in r²SCAN with a U missed measured ones by 0.4 eV on average, and was from 1.0 too narrow to 0.4 too wide.", "r²SCAN+U can choose the wrong magnetic order, or give one to a crystal that really has none.", "Where Cu is beyond divalent, the gap and the moments can be false: r²SCAN with a U gave both to LaCuO₃, whose films are paramagnetic metals (Wang et al., arXiv:2504.07369, 2025)."], "structure": {"cell": {"a": 11.627, "b": 5.118, "c": 6.676, "beta": 105.47}, "sites": [["Pb", "4i", 0.334, 0, 0.2883], ["Cu", "2a", 0, 0, 0], ["P", "4i", 0.3583, 0, 0.7956], ["O", "4i", 0.2305, 0, 0.6531], ["O", "4i", 0.4484, 0, 0.6647], ["O", "8j", 0.1261, 0.2566, 0.0601]], "relaxed_in": "r²SCAN+U (U = 3 eV on Cu)", "starting_structure": "a calculated one, made by putting other elements into a structure from the Materials Project or the Crystallography Open Database and relaxing it with the learned potential PET-OMat"}, "values": {"mean_charges_e": {"Pb": 1.54, "Cu": 1.28, "P": 3.85, "O": -1.51}, "mean_basin_volumes_Å3": {"Pb": 21.7, "Cu": 13.2, "P": 2.8, "O": 15.4}}, "ground_state": {"method": "r²SCAN+U", "program": "our DFT code", "energy_above_hull_meV_per_atom": 5, "magnetic_order": "antiferromagnetic"}, "notes_on_the_results": {"notes": ["The basins leave out 3% of the cell, where the density is under 0.001 electrons per bohr³."]}, "run_times": {"this_property": ["Our DFT code, r²SCAN+U single point with Bader charges (26 atoms, 120 k-points, spin-polarised): 42 s on 16 vCPUs (AMD EPYC)."]}}